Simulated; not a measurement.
{"formula": "Fe5Co3", "space_group": "Immm", "property": "magnetic ground state among collinear orders", "method": {"name": "r²SCAN", "program": "dft", "known_error": "On metals of V to Ni other than oxides and halides in our tests, it told rightly whether a magnet has a net moment or is an antiferromagnet in 82 of 96, made strong magnets' net moments 14% too large on average, and gave moments to 13 of 22 that have no magnetic order. Its competing phases and elements may have used any of our builds. Put on one zero, their energies agreed within 0.13 meV per atom in nine of ten, but about one magnetic run in fifty ended in another state."}, "notes": ["The moments are spins alone, and a site's is that within a sphere whose radius is about 0.4 of its atom's shortest bond.", "A label such as Fe1 counts that element's sites, in the structure's order.", "Moments that are too large can reverse the polarisation's sign, as they do in iron.", "r²SCAN puts the magnetic metals Cr, Fe and Co too low in energy beside many of their compounds, so one that has been made can seem unstable, most of all where that element is among its competing phases.", "In our tests r²SCAN made most magnetic metals' net moments too large, a few by over half. A weak moment can be several times too large, and even a large one may not be real."], "caution": "Some of these results are doubtful; see the notes after them.", "values": {"magnetic_order": "ferromagnetic", "kind_of_order_is_decided_in_this_method": true, "net_moment_μB_per_formula_unit": 19.6, "magnetisation_T": 2.49, "site_moments_μB": {"Fe1": 3.06, "Fe2": 2.85, "Fe3": 3.02, "Co1": 1.94, "Co2": 1.95}, "spin_polarisation_at_fermi_level_percent": -19, "list_of_orders": [{"order": "parallel spins", "energy_meV_per_magnetic_atom": 0}, {"order": "spins opposed in half of the Co2–Fe2 pairs at 2.45 Å, none of the Co2–Fe1 pairs at 2.45 Å, none of the Co1–Fe1 pairs at 2.46 Å and all of the Fe2–Fe2 pairs at 2.46 Å", "energy_meV_per_magnetic_atom": 209}, {"order": "spins opposed in none of the Co2–Fe2 pairs at 2.45 Å, none of the Co2–Fe1 pairs at 2.45 Å, none of the Co1–Fe1 pairs at 2.46 Å and all of the Fe2–Fe2 pairs at 2.46 Å", "energy_meV_per_magnetic_atom": 222}, {"order": "spins opposed in all of the Co2–Fe2 pairs at 2.45 Å, none of the Co2–Fe1 pairs at 2.45 Å, none of the Co1–Fe1 pairs at 2.46 Å and none of the Fe2–Fe2 pairs at 2.46 Å", "energy_meV_per_magnetic_atom": 238}]}, "structure": {"cell": {"a": 2.834, "b": 4.012, "c": 16.151}, "sites": [["Fe", "2a", 0, 0, 0], ["Fe", "4i", 0, 0, 0.2478], ["Fe", "4j", 0.5, 0, 0.3759], ["Co", "2c", 0.5, 0.5, 0], ["Co", "4j", 0.5, 0, 0.1241]], "relaxed_in": "r²SCAN", "starting_structure": "a calculated one from the Alexandria database"}, "ground_state": {"method": "r²SCAN", "program": "dft", "energy_above_hull_meV_per_atom": 1}, "notes_on_the_results": {"notes": ["By their coarse meshes of k-points, the list's energies can be several meV off.", "The polarisation is averaged over about 0.1 eV, and is negative since it favours the minority spin.", "This is the lowest state found from 43 collinear starts. The list's distances and energies, per Fe or Co atom, are from rougher runs with fewer k-points, on the structure relaxed from parallel spins. With the two compared states relaxed and with the full k-points, the best other state lies 204 meV per Fe or Co atom higher. The list leaves out further states, from +238 up."]}}